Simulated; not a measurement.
{"formula": "Cs2CrCl4", "space_group": "Cmce", "property": "band gap", "method": {"name": "HSE06, without phonons or spin–orbit coupling", "program": "dft", "known_error": "In our tests on 44 magnetic insulators of 3d metals, HSE06 missed the measured gap, mostly an edge of absorption, by 0.7 eV on average, and was usually too wide."}, "notes": ["The least direct gap is taken within one spin.", "HSE06's band edges were sought on its k-mesh, at points where the ground state's bands lie at or near their edges, and where its own levels pointed to a narrower gap. So a place that symmetry doesn't fix is usually taken from those bands, and is only rough.", "Excitations within a partly filled d shell can absorb light far below this gap.", "Coordinates of k are in the reciprocal axes of the conventional cell.", "The remaining notes are on the crystal's structure and ground state.", "r²SCAN+U+rVV10 can choose the wrong magnetic order, or give one to a crystal that really has none."], "caution": "The crystal's structure or ground state is in some doubt; see the notes after the results.", "values": {"band_gap_eV": 3.14, "gap_type": "indirect", "valence_top_at": "near k = (1, 0, 0.25)", "conduction_bottom_at": "near k = (0, 0.5, 0)", "least_direct_gap_eV": 3.22, "least_direct_gap_at": "near k = (0.01, 0.14, 0.3)", "sizes_of_the_largest_moments_within_atomic_spheres_μB": {"Cr": 3.47}}, "structure": {"cell": {"a": 16.445, "b": 7.291, "c": 7.291}, "sites": [["Cs", "8d", 0.358, 0, 0], ["Cr", "4a", 0, 0, 0], ["Cl", "8d", 0.148, 0, 0], ["Cl", "8f", 0, 0.2325, 0.2325]], "relaxed_in": "r²SCAN+U+rVV10 (U = 1 eV on Cr)", "starting_structure": "a guess, made by putting other elements into another crystal's structure, and relaxing or resizing it with learned potentials"}, "ground_state": {"method": "r²SCAN+U+rVV10", "program": "dft", "energy_above_hull_meV_per_atom": 0, "band_gap_eV": 1.54, "magnetic_order": "ferromagnetic", "kind_of_order_is_decided_in_this_method": false}, "notes_on_the_results": {"notes": ["Both edges belong to the majority spin.", "The remaining notes are on the crystal's structure and ground state.", "The magnetic order is undecided, since the lowest states are too close to rank with confidence."]}, "run_times": {"this_property": ["HSE06 single point with band energies (14 atoms, 3×3×3 k-mesh, bands at 10 k-points, spin-polarised): 73 s on 16 vCPUs (Intel Xeon)."]}}